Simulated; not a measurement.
{"formula": "Zr2Ir3Sn2", "space_group": "R3m", "property": "relaxed structure and formation energy", "method": {"name": "r²SCAN", "program": "our DFT code", "known_error": "On alloys and other crystals with few anions or none in our tests, it missed measured formation enthalpies by 0.05 eV per atom and volumes by 1.5% on average. Its competing phases and elements may have used any of our builds. Put on one zero, their energies agreed within 0.13 meV per atom in nine of ten, but about one magnetic run in fifty ended in another state."}, "notes": ["A learned potential took the relaxation's first steps, and DFT finished it. No distortion of lower symmetry was looked for, except any that an order of spins or orbitals brings, so the crystal may be unstable against one.", "The values with spin–orbit coupling rest on a further run, with no atom moved and the spins started along c. All the others leave it out. In our tests on six compounds, our DFT code and VASP differed by 0.01 eV per atom on average in the coupling's effect on the formation energy.", "The hull is built from a list of measured and predicted phases of these elements, in the same method. Most of those were relaxed by a learned potential and then loosely by DFT, which in a few left the potential's cell as it was.", "In our tests the cohesive energies of 22 transition metals missed by 0.4 eV per atom on average, and a compound carries its elements' errors in proportion.", "The states at the Fermi level are averaged over about 0.1 eV.", "A label such as Zr1 counts that element's sites, in the structure's order.", "The formation energy is relative to ω-Zr (lower in r²SCAN than its usual form), fcc Ir and grey Sn.", "Our list of phases has no other structure of this formula, so none was compared.", "r²SCAN puts grey tin, the reference for Sn, about 0.1 eV per atom too far below white tin, the metal (against the real difference in Mehl et al., arXiv:2010.07168). So a metal's formation energy can be about 0.1 eV too high for each Sn atom, as our fit to measured intermetallics also finds, with a wide scatter. That changes its energy above the hull only where elemental Sn is a competing phase.", "The magnetic orders were compared without spin–orbit coupling, which is strong on Ir, and can change which is lowest.", "r²SCAN can give a metal moments that are too large, or that the real one lacks, and can choose the wrong order."], "structure": {"cell": {"a": 4.547, "c": 22.301}, "sites": [["Zr", "3a", 0, 0, 0], ["Zr", "3a", 0, 0, 0.4928], ["Ir", "3a", 0, 0, 0.1221], ["Ir", "3a", 0, 0, 0.6204], ["Ir", "3a", 0, 0, 0.8729], ["Sn", "3a", 0, 0, 0.2505], ["Sn", "3a", 0, 0, 0.7438]], "relaxed_in": "r²SCAN", "before_relaxation": {"source": "a guess, made by putting other elements into a structure that a learned potential had relaxed, and scaling its cell", "space_group": "R3m", "cell": {"a": 4.602, "c": 22.316}, "sites": [["Zr", "3a", 0, 0, 0], ["Zr", "3a", 0, 0, 0.4913], ["Ir", "3a", 0, 0, 0.1239], ["Ir", "3a", 0, 0, 0.6182], ["Ir", "3a", 0, 0, 0.8723], ["Sn", "3a", 0, 0, 0.2529], ["Sn", "3a", 0, 0, 0.7425]]}}, "values": {"formation_energy_eV_per_atom": -0.754, "energy_above_hull_meV_per_atom": 33, "cohesive_energy_eV_per_atom": 6.36, "band_gap_eV": 0.0, "states_at_fermi_level_per_eV_per_atom": 0.49, "unenhanced_sommerfeld_coefficient_mJ_per_K2_per_mol_of_atoms": 1.17, "density_g_per_cm3": 12.44, "volume_Å3_per_atom": 19.01, "magnetic_order": "ferromagnetic", "kind_of_order_is_decided_in_this_method": true, "net_moment_μB_per_formula_unit": 0.98, "formation_energy_with_spin_orbit_eV_per_atom": -0.735, "band_gap_with_spin_orbit_eV": 0.0, "states_at_fermi_level_with_spin_orbit_per_eV_per_atom": 0.55, "dimensions_of_bonding": 3, "is_polar": true, "nearest_neighbours_Å": {"Zr–Ir": 2.72, "Ir–Sn": 2.75}, "neighbours": {"Zr1": "5 Ir (1 at 2.72, 3 at 2.82 and 1 at 2.83 Å) and 6 Sn (3 at 3.14 and 3 at 3.21 Å)", "Zr2": "7 Ir (3 at 2.75, 3 at 2.82 and 1 at 2.85 Å) and 6 Sn (3 at 3.20 and 3 at 3.32 Å)", "Ir1": "4 Zr (1 at 2.72 and 3 at 2.75 Å), 4 Sn (3 at 2.81 and 1 at 2.86 Å) and 3 Ir at 3.23 Å", "Ir2": "4 Sn at 2.75 Å, 4 Zr (3 at 2.82 and 1 at 2.85 Å) and 3 Ir at 3.19 Å", "Ir3": "4 Sn (3 at 2.80 and 1 at 2.88 Å), 4 Zr (3 at 2.82 and 1 at 2.83 Å) and 6 Ir (3 at 3.19 and 3 at 3.23 Å)", "Sn1": "7 Ir (3 at 2.75, 3 at 2.80 and 1 at 2.86 Å) and 6 Zr (3 at 3.21 and 3 at 3.32 Å)", "Sn2": "5 Ir (1 at 2.75, 3 at 2.81 and 1 at 2.88 Å) and 6 Zr (3 at 3.14 and 3 at 3.20 Å)"}, "lowest_mixture_of_other_formulas": [{"formula": "ZrIrSn", "space_group": "P-62c", "share_of_atoms": 0.612, "formation_energy_eV_per_atom": -0.832, "structure_is_from": "the Materials Project"}, {"formula": "Zr2Ir5Sn", "space_group": "Pbam", "share_of_atoms": 0.327, "formation_energy_eV_per_atom": -0.793, "structure_is_by_analogy": true}, {"formula": "IrSn2", "space_group": "Fm-3m", "share_of_atoms": 0.061, "formation_energy_eV_per_atom": -0.298, "structure_is_from": "the Materials Project"}], "energy_above_that_mixture_meV_per_atom": 33}, "run_times": {"relaxation_and_ground_state": ["The learned potential PET-MAD, first guess at the structure, which DFT may not use (7 atoms): 14 s on 4 vCPUs (AMD EPYC).", "Our DFT code, r²SCAN single point, 10 runs: from 9 s (7 atoms, 64 k-points, spin-polarised) to 38 s (14 atoms, 128 k-points, spin-polarised, light settings) on 4 vCPUs (AMD EPYC), summing to 3.7 min.", "Our DFT code, r²SCAN single point, 11 runs (spin-polarised): from 15 s (7 atoms, 864 k-points) to 34 s (14 atoms, 128 k-points, light settings) on 16 vCPUs (AMD EPYC), summing to 4.2 min.", "Our DFT code, r²SCAN relaxation, 2 runs (spin-polarised): 18 s (7 atoms, 256 k-points, 6 steps) and 71 s (14 atoms, 432 k-points, 7 steps) on 16 vCPUs (AMD EPYC).", "Our DFT code, r²SCAN single point with band energies, 3 runs (7 atoms, 864 k-points, spin-polarised): from 17 s (bands at 34 k-points) to 26 s (bands at 180 k-points) on 16 vCPUs (AMD EPYC), summing to 62 s.", "Our DFT code, r²SCAN single point with density of states (7 atoms, 196 k-points, 1,568-point k-mesh for the density of states, spin-polarised): 19 s on 16 vCPUs (AMD EPYC).", "Our DFT code, r²SCAN+SOC single point with density of states (7 atoms, 196 k-points, 1,568-point k-mesh for the density of states): 40 s on 16 vCPUs (AMD EPYC).", "Together these used 2.3 vCPU-hours."]}}